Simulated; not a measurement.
{"property": "capture of carriers at a defect's level", "host": "4H-SiC", "formula": "SiC", "space_group": "P6_3mc", "defect": "a vacancy of Si", "symbol": "v_Si", "level": "(0/-1)", "lies_on": "the hexagonal site of Si", "series": ["Capture at the levels of v_Si in 4H-SiC", "Capture at the (0/-1) level of v_Si in 4H-SiC, alone and with a neighbouring defect", "Capture at the (0/-1) level of defects on a site of Si in 4H-SiC", "Capture at the (0/-1) level of a vacancy on a group-IV site, in several hosts"], "method": "Every value is calculated by DFT, and not measured, in our plane-wave PAW DFT code. Each is under its method's name: the screened hybrid HSE06; DD-r²SCAN, which is r²SCAN with a share of 1/ε∞ = 0.151 of unscreened exact exchange; the middle-range hybrid HISS; or plain r²SCAN, whose gap is too narrow. The cell has 160 sites, on r²SCAN's lattice, with a shifted 2×2×2 k-mesh and smooth cutoffs centred on 390 eV (HSE06, DD-r²SCAN, HISS and r²SCAN). Each charge's start came from a search of many sites, shapes and spins in r²SCAN and HSE06, on an earlier build. HSE06 relaxed those starts. To find two states that a downhill path joins, one charge's structure is then given the other charge and relaxed. Each method relaxed both states at those spins, and followed each along the line through the minima, with closed shells kept unpolarised. Lower electronic states were searched for at both minima's structures, and not at the other points. The points take a looser SCF tolerance than the default, which moved a test's energy by under 0.2 meV. Where the carrier leaves its orbital on the defect, the difference of the two curves is extended as a straight line. Levels have Kumagai and Oba's correction (Phys. Rev. B 89, 195205), and count from that method's own band edges. The ions beyond the cell are added, as a second vibration that a point charge displaces, to the relaxation energies, Huang–Rhys factors, light, barriers and cross-sections. Cross-sections follow Alkauskas, Yan and Van de Walle (Phys. Rev. B 90, 075202), on each method's anharmonic curves. All take HSE06's electron–phonon coupling with the bands within 26 meV of the edge, uncorrected for the cell's charge, and a point charge's Sommerfeld factor at HSE06's harmonic mean mass. That analysis is by our own code. There is no spin–orbit coupling, dispersion term, vibrational entropy or narrowing of the gap by vibrations.", "lab_check": {"result": "This kind missed most of the marks that were set before it was compared with measurements. Only its levels passed. The figures are HSE06's, mostly for Si, Ge and GaN, and no gate oxide or silicon nitride was checked.", "levels": "Passed in HSE06 and DD-r²SCAN, and missed in the other two. 55 of 57 were found, and missed by 0.13 eV on average (10% of the gap), and by up to 0.67. DD-r²SCAN's missed by 0.13, HISS's by 0.18 and r²SCAN's by 0.28. Differences within a host missed by 0.14 eV, which is 90% of their mean size, though those over 0.2 eV had the right sign in 93% of pairs. The only three in oxides (Ga₂O₃ and ZnO) were all about 0.4 eV too shallow (34 to 71% of their depth). HSE06's gaps of GaN and AlN are 8% too narrow, and the other hybrids' 5 to 16% too wide. Oxides' gaps may be further off.", "relaxation_energies": "Missed. 20 were too large by 0.17 eV on average (53% of the measured mean), as an offset and not a factor, and the other hybrids' were larger still. In GaN about 0.07 eV of that comes from how the measured ones are defined. Changes within a host were good to 28%, and those over 0.1 eV had the right sign in 96% of pairs. Ten phonon energies were 37% too low, largely as they leave out the ions beyond the cell.", "light": "Missed. All 16 energies were too low, by 0.45 eV on average (17%; DD-r²SCAN's missed by 12% and HISS's by 11%) and by up to 1.3 in ZnO, though changes over 0.2 eV within a host all had the right sign. Ten widths in GaN were within 11% on average, but their order was unreliable.", "cross_sections": "Missed badly. 30 of 44 got a value. The 16 that release under three times their relaxation energy were off by a median factor of 10, and by up to 10⁵. The other 14 were off by a median factor of about 6,000, and by up to 10¹⁰ or more, nearly all too low, as were all 7 at attractive centres.", "barriers": "Missed. The cross-sections' own had a value for only 11, which missed by 0.02 eV on average, or as much as their size. Of the 16 classical barriers on the curves, 8 were under 0.1 eV, and the rest were 0.12 to 2.3 eV. So a high barrier or a small cross-section here doesn't show that the real capture is slow."}, "known_error": "A random sample, of 69 levels of 25 defects, was repeated in HSE06 in a cell about twice as large, at one k-point. In gaps over 2 eV the levels moved by 0.3% of the gap on average, the relaxation energies by 1.5% of their mean and the barriers by 5% of theirs. In narrower gaps those were 1.3%, 7% and 27%, the last mostly in a few cases. Cross-sections typically moved under twofold, but at worst by over 10⁵ (in Ge). By the later, fuller set of those repeats, about one in nine distances between the minima, and one in seven Huang–Rhys factors, moved by 10% or more. Searching 26 crossings in all coordinates changed their barriers by about 20% of their mean, and lowered 5 by over 0.1 eV. In a small cell, VASP's HSE06 repeated 172 sums of the two relaxation energies to 0.3% of their mean in the wider gaps, and to 0.5% in the narrower. In one more it ended in another electronic state, and was 55% higher. A barrier that rests on an extended curve is rough. Searching 61 defects again, with three times the random moves, found a lower state at 7 of their 183 stable charges (4%).", "definitions": "Q is the mass-weighted distance along the straight line from the higher charge's minimum (x = 0) to the lower's (x = 1). A charge's relaxation energy is its energy at the other's structure above its own minimum. Its phonon energy is from the cell's curvature along Q about that minimum, and its Huang–Rhys factor counts the phonons in its relaxation. A barrier on the curves is the least classical energy at which the two states meet, with the carrier at its band's edge. Tunnelling or a crossing off the line can make a real activation energy far lower, and a repulsive centre's field adds to it. Marcus's is (released − λ)²/4λ, for the mean relaxation energy λ, where the two are within twofold. A capture is inverted if it releases more than the final charge's relaxation energy. Light's energies are vertical ones, between the level and that band's edge. They're given where they lie in the gap and both charges keep the carrier on the defect, and don't show that it glows. A width is at half height, for a Gaussian. It takes one vibration along the line for all those in the cell, and so is narrower than they would give wherever soft and stiff ones both take part. A cross-section is for direct capture by many phonons alone, into one final structure, and is the coefficient over √(3kT/m), with the density-of-states mass. It leaves out capture through excited or hydrogen-like states, other vibrations, Auger capture and light, so a real one can be far larger. The carrier is taken to be in its band, though many oxides trap holes by themselves. A host's atom between the sites, with an empty site beside it, has sometimes just swung aside by about 1 Å, with its bonds whole. A small v is a vacancy.", "notes_with_values_in_HSE06_unless_they_name_another_method": ["Some of these results are doubtful; see the notes after them."], "band_gap_eV": {"HSE06": 3.14, "DD-r²SCAN": 3.5, "HISS": 3.68, "r²SCAN": 2.61}, "level_above_valence_band_eV": {"HSE06": 1.24, "DD-r²SCAN": 1.44, "HISS": 1.73, "r²SCAN": 0.85}, "distance_between_the_minima_u½Å": {"HSE06": 0.67, "DD-r²SCAN": 0.65, "HISS": 0.68, "r²SCAN": 0.6}, "longest_move_of_an_atom_Å": {"HSE06": 0.06, "DD-r²SCAN": 0.06, "HISS": 0.06, "r²SCAN": 0.05}, "part_of_each_relaxation_energy_from_ions_beyond_the_cell_eV": 0.09, "states": [{"charge": 0, "net_spin_μB": 2, "structure_in_HSE06": "A 4-fold site of Si is empty.", "relaxation_energy_eV": {"HSE06": 0.24, "DD-r²SCAN": 0.24, "HISS": 0.26, "r²SCAN": 0.22}, "phonon_energy_meV": {"HSE06": 53, "DD-r²SCAN": 55, "HISS": 55, "r²SCAN": 54}, "Huang_Rhys_factor": {"HSE06": 3.6, "DD-r²SCAN": 3.5, "HISS": 3.8, "r²SCAN": 3.1}}, {"charge": -1, "net_spin_μB": 3, "structure_in_HSE06": "A 4-fold site of Si is empty.", "relaxation_energy_eV": {"HSE06": 0.24, "DD-r²SCAN": 0.24, "HISS": 0.26, "r²SCAN": 0.22}, "phonon_energy_meV": {"HSE06": 53, "DD-r²SCAN": 55, "HISS": 55, "r²SCAN": 55}, "Huang_Rhys_factor": {"HSE06": 3.6, "DD-r²SCAN": 3.5, "HISS": 3.8, "r²SCAN": 3.1}}], "electron_capture": {"reaction": "v_Si(0) + e⁻ → v_Si(-1)", "centre": "neutral", "energy_released_eV": {"HSE06": 1.9, "DD-r²SCAN": 2.06, "HISS": 1.95, "r²SCAN": 1.76}, "barrier_on_the_curves_eV": {"HSE06": "over 2.5", "DD-r²SCAN": "over 2.5", "HISS": "over 2.5", "r²SCAN": "over 2.5"}, "Marcus's_barrier_eV": {"HSE06": "over 2.5", "DD-r²SCAN": "over 2.5", "HISS": "over 2.5", "r²SCAN": "over 2.5"}, "emitted_light_eV": {"HSE06": 1.66, "DD-r²SCAN": 1.82, "HISS": 1.7, "r²SCAN": 1.54}, "its_width_at_0_K_eV": {"HSE06": 0.32, "DD-r²SCAN": 0.33, "HISS": 0.33, "r²SCAN": 0.31}, "absorbed_light_that_frees_the_carrier_eV": {"HSE06": 2.14, "DD-r²SCAN": 2.3, "HISS": 2.21, "r²SCAN": 1.98}, "doubts_on_the_cross_section": "In HSE06 the capture releases over three times its relaxation energy, where one vibration gives far too little, and other routes usually take over.", "direct_multiphonon_cross_section_at_300_K_cm²": {"HSE06": "under 1e-24", "DD-r²SCAN": "under 1e-24", "HISS": "under 1e-24", "r²SCAN": "under 1e-24"}, "in_HSE06": {"coupling_eV_per_u½Å": 0.006, "coupling_taken_at": "v_Si(0)", "Sommerfeld_factor_at_300_K": 1.0}}, "hole_capture": {"reaction": "v_Si(-1) + h⁺ → v_Si(0)", "centre": "attractive", "energy_released_eV": {"HSE06": 1.24, "DD-r²SCAN": 1.44, "HISS": 1.73, "r²SCAN": 0.85}, "Marcus's_barrier_eV": {"HSE06": 1.06, "DD-r²SCAN": 1.5, "HISS": 2.08, "r²SCAN": 0.46}, "emitted_light_eV": {"HSE06": 1.0, "DD-r²SCAN": 1.2, "HISS": 1.47, "r²SCAN": 0.63}, "its_width_at_0_K_eV": {"HSE06": 0.32, "DD-r²SCAN": 0.32, "HISS": 0.33, "r²SCAN": 0.31}, "absorbed_light_that_frees_the_carrier_eV": {"HSE06": 1.48, "DD-r²SCAN": 1.68, "HISS": 1.98, "r²SCAN": 1.06}, "doubts_on_the_cross_section": "In HSE06 the capture releases over three times its relaxation energy, where one vibration gives far too little, and other routes usually take over. An attractive centre often captures much faster through its hydrogen-like states.", "direct_multiphonon_cross_section_at_300_K_cm²": {"HSE06": 5.1e-19, "DD-r²SCAN": 1.4e-20, "HISS": 1.3e-22, "r²SCAN": 1.4e-16}, "its_range_among_the_hybrids_in_decades": 3.6, "in_HSE06": {"coupling_eV_per_u½Å": 0.035, "coupling_taken_at": "v_Si(0)", "Sommerfeld_factor_at_300_K": 13.0, "coefficient_at_300_K_cm³_per_s": 4.6e-12, "cross_section_cm²": {"150 K": 6e-19, "450 K": 7.7e-19}, "its_activation_energy_near_300_K_eV": 0.01}}, "agreement_between_methods": {"the_level_lies": {"in the gap's lower half": "HSE06, DD-r²SCAN, HISS and r²SCAN"}, "the_lower_barrier_on_the_curves_is": {"the hole's": "HSE06, DD-r²SCAN, HISS and r²SCAN"}, "the_electron's_capture_is": {"inverted": "HSE06, DD-r²SCAN, HISS and r²SCAN"}, "the_hole's_capture_is": {"inverted": "HSE06, DD-r²SCAN, HISS and r²SCAN"}, "range_of_λ_among_the_hybrids_as_percent_of_its_mean": 8}, "atoms_in_HSE06": {"bonds_and_near_distances_that_change_most_Å_from_0_to_-1": ["C2–C4 3.440 → 3.337", "C2–C3 3.436 → 3.336", "C4–C3 3.440 → 3.340", "Si6–C1 1.859 → 1.838", "Si2–C1 1.855 → 1.833", "Si1–C1 1.854 → 1.833", "Si3–C3 1.849 → 1.834", "C4–Si5 1.848 → 1.832", "Si4–C4 1.848 → 1.832"], "shortest_distances_between_a_vacancy's_neighbours_Å": ["C–C 3.39 → 3.33 (3.08 in the perfect crystal)", "C–C 3.39 → 3.34 (3.08 in the perfect crystal)", "C–C 3.40 → 3.34 (3.09 in the perfect crystal)", "C–C 3.44 → 3.34 (3.08 in the perfect crystal)", "C–C 3.44 → 3.34 (3.09 in the perfect crystal)", "C–C 3.44 → 3.34 (3.09 in the perfect crystal)"], "columns": "atom | place at x = 0, in Å from the defect's middle | move to x = 1, in Å | moments at x = 0 and 1, in μB | Bader charges likewise", "nearest_atoms": ["C1 | -1.68 0.97 -0.69 | 0.02 -0.01 0.01 | -0.50 0.49 | -2.21 -2.37", "C2 | -0.01 -1.98 -0.71 | 0.01 0.06 0.03 | 0.58 0.49 | -2.25 -2.37", "C3 | 1.71 1.00 -0.71 | -0.04 -0.03 0.03 | 0.58 0.49 | -2.25 -2.37", "C4 | -0.01 0.01 2.10 | 0.01 -0.01 -0.06 | 0.58 0.48 | -2.25 -2.37", "Si1 | -1.52 2.68 0.01 | 0.00 -0.02 -0.01 | -0.04 0.05 | 2.87 2.87", "Si2 | -3.08 -0.02 0.01 | 0.02 0.01 -0.01 | -0.04 0.04 | 2.87 2.87", "Si3 | 3.09 -0.01 0.01 | -0.02 0.00 0.00 | 0.06 0.04 | 2.87 2.87", "Si4 | 0.00 -1.80 2.52 | 0.00 0.02 -0.01 | 0.06 0.05 | 2.87 2.87", "Si5 | 1.55 0.90 2.52 | -0.02 -0.01 -0.01 | 0.06 0.05 | 2.87 2.87", "Si6 | -1.53 0.88 -2.54 | 0.00 0.00 0.03 | -0.04 0.04 | 2.88 2.87"]}, "curves_in_HSE06": {"columns": "x | Q in u½Å | the cell's energy in eV above its own minimum, of v_Si(0) | of v_Si(-1). Brackets mark a point that the curve leaves out, as one charge's electrons are changing their state there or before it, and a dash one that wasn't obtained.", "points": ["-4.16 | -2.79 | 2.598 | 3.943", "-3.05 | -2.04 | 1.399 | 2.441", "-2.00 | -1.34 | 0.600 | 1.342", "-0.97 | -0.65 | 0.140 | 0.578", "0.00 | 0.00 | 0.000 | 0.150", "0.25 | 0.17 | 0.009 | 0.084", "0.50 | 0.34 | 0.037 | 0.037", "0.75 | 0.50 | 0.084 | 0.009", "1.00 | 0.67 | 0.149 | 0.000", "1.97 | 1.32 | 0.573 | 0.139", "3.01 | 2.01 | 1.324 | 0.599", "4.07 | 2.73 | 2.392 | 1.399", "5.19 | 3.48 | 3.806 | 2.598"]}, "host_crystal": {"primitive_cell_Å": ["3.0779 0.0000 0.0000", "-1.5390 2.6655 0.0000", "0.0000 0.0000 10.0772"], "supercell_matrix": [[0, 4, 0], [2, -1, -1], [-5, -2, 0]], "nearest_image_Å": 12.3, "means_over_directions_in_r²SCAN": {"optical_permittivity": 6.64, "static_permittivity": 10.0, "mean_longitudinal_optical_phonon_meV": 121}, "masses_of_one_band_and_valley_in_HSE06": {"electron": {"density_of_states": 0.35, "harmonic_mean": 0.34}, "hole": {"density_of_states": 1.6, "harmonic_mean": 0.68}}}, "notes_on_the_results": {"notes_with_values_in_HSE06_unless_they_name_another_method": ["This v_Si(0) lies 0.06 eV above the lowest that was found at that charge, which has a net spin of 0 μB against this one's 2. The level between the two charges' lowest states is at 1.30 eV from the valence band's edge.", "v_Si(0) has opposed moments, and may be a broken-symmetry stand-in for its true spin state.", "One carrier changes the net spin by only 1 μB, so no single capture joins the two charges' lowest states."]}, "run_times": ["HSE06 relaxation and search for lower electronic states in our DFT code, 3 runs (159 atoms): 22 to 28 s each on one H200.", "HSE06 in our DFT code: both charges' relaxations, the points of both curves, and the searches for lower electronic states (159 atoms): 170 s on one H200.", "HSE06 relaxation of the perfect supercell, and band edges in the primitive cell, in our DFT code (160 atoms): 12 s on one H200.", "HSE06 electron–phonon couplings with the band edges in our DFT code (159 atoms): 59 s on one H200.", "DD-r²SCAN in our DFT code: both charges' relaxations, the points of both curves, and the searches for lower electronic states (159 atoms): 181 s on one H200.", "DD-r²SCAN relaxation of the perfect supercell, and band edges in the primitive cell, in our DFT code (160 atoms): 15 s on one H100.", "HISS in our DFT code: both charges' relaxations, the points of both curves, and the searches for lower electronic states (159 atoms): 186 s on one H200.", "HISS relaxation of the perfect supercell, and band edges in the primitive cell, in our DFT code (160 atoms): 33 s on one H200.", "r²SCAN in our DFT code: both charges' relaxations, the points of both curves, and the searches for lower electronic states (159 atoms): 503 s on 32 vCPUs (AMD EPYC).", "r²SCAN relaxation of the perfect supercell, and band edges in the primitive cell, in our DFT code (160 atoms): 17 s on 32 vCPUs (AMD EPYC)."]}